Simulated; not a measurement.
{"formula": "TbTi2Ga4", "space_group": "I4/mmm", "property": "orbital make-up of the electronic states", "method": {"name": "r²SCAN, with Löwdin's projections of the states", "program": "our DFT code", "known_error": "In our tests on 61 crystals, our DFT code and VASP agreed within 0.05 eV on a centre and 1 point on a share nine times in ten, but another choice of orbitals often changes a share by 10 to 60% of itself, and typically moves a centre by 0.1 eV, or by 0.3 for an early metal's d and 0.7 for a metal's p."}, "notes": ["Our DFT code projects the states on free atoms' orbitals, made orthogonal by Löwdin's method, and our own script averages over energy, so counts and shares are approximate.", "A shell's centre is the mean energy of the middle 80% of its filled states, over all its element's atoms, and its marks are the means around their 10% and 90% points. Its count includes its share of the bonds, so a formally empty shell has one too.", "Energies are from the Fermi level, and states are counted down to −17 eV. A shell may have gaps between its marks, so its centre is a mean and needn't be a level. Weight in a distant band can pull a mark far out, and the centre too.", "Densities of states are of both spins, and are converged to about 5%, except beside narrow peaks and in dips. Those at the Fermi level are averaged over about 0.1 eV, so beside a steep edge they take in its tail.", "The rest of the states lies in shells that aren't named, such as most elements' outer s, or in no orbital, as between the atoms. Most metals' empty p shells aren't projected on, so their neighbours' counts and shares take in part of that weight.", "The d shell of Tb is wide enough to take in part of the neighbours' states, so its weight in the filled states and at the Fermi level can be too high.", "The remaining notes are on the crystal's structure and ground state.", "Tb is calculated as trivalent, with its 4f electrons held in the core, so their moment and levels are left out. Its PAW file is pslibrary's, regenerated with an added f projector that was set by agreement with VASP.", "r²SCAN can give a metal moments that are too large, or that the real one lacks, and can choose the wrong order."], "values": {"filled_shells": {"Tb 5d": {"electrons_per_atom": 2.3, "centre_eV": -2.3, "lower_mark_eV": -7.0, "upper_mark_eV": -0.3}, "Ti 3d": {"electrons_per_atom": 2.9, "centre_eV": -1.49, "lower_mark_eV": -4.4, "upper_mark_eV": -0.3}, "Ga 4s": {"electrons_per_atom": 1.1, "centre_eV": -6.76, "lower_mark_eV": -9.4, "upper_mark_eV": -2.9}, "Ga 4p": {"electrons_per_atom": 2.3, "centre_eV": -3.03, "lower_mark_eV": -7.4, "upper_mark_eV": -0.8}}, "states_at_the_fermi_level_per_eV_per_atom": 0.51, "mean_states_per_eV_per_atom_in_ranges_from_the_fermi_level": {"−1.5 to 0 eV": 0.63, "−0.3 to 0 eV": 0.58, "0 to 0.3 eV": 0.46, "0 to 1.5 eV": 0.54}, "shares_at_the_fermi_level_percent": {"Ti 3d": 59, "Ga 4p": 22, "Tb 5d": 13, "Ga 4s": 2, "the rest": 4}, "states_at_the_fermi_level_per_eV_per_atom_of_its_element": {"Tb 5d": 0.45, "Ti 3d": 1.06, "Ga 4s": 0.019, "Ga 4p": 0.2}}, "structure": {"cell": {"a": 6.684, "c": 5.547}, "sites": [["Tb", "2a", 0, 0, 0], ["Ti", "4d", 0, 0.5, 0.25], ["Ga", "8h", 0.3059, 0.3059, 0]], "relaxed_in": "r²SCAN", "starting_structure": "a calculated one from the Materials Project"}, "ground_state": {"method": "r²SCAN", "program": "our DFT code", "energy_above_hull_meV_per_atom": 26, "magnetic_order_without_4f_moments": "antiferromagnetic"}, "notes_on_the_results": {"notes": ["Within 1.5 eV of the Fermi level the density of states, per eV and atom and averaged over about 0.1 eV, is highest (0.75) at −0.30 eV. Within 1.5 eV of the Fermi level it is lowest (0.42) at +0.25 eV."]}, "run_times": {"this_property": ["Our DFT code, r²SCAN single point with density of states (14 atoms, 252 k-points, 1,200-point k-mesh for the density of states, spin-polarised): 74 s on 16 vCPUs (AMD EPYC)."]}}